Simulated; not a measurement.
{"formula": "K2OsBr4Cl2", "space_group": "C2/m", "property": "band gap", "method": {"name": "HSE06, without phonons or spin–orbit coupling", "program": "dft", "known_error": "In our one test on a magnet of a 4d or 5d metal HSE06's gap was about 2 eV wider than the measured one, and in 44 magnetic insulators of 3d metals it missed by 0.7 eV on average."}, "notes": ["Whether the gap is direct is judged in the zone of the magnetic cell, which is twice as large as the crystal's primitive cell and folds its bands.", "Spin–orbit coupling, which is left out, may change this gap.", "The remaining notes are on the crystal's structure and ground state.", "The magnetic orders were compared without spin–orbit coupling, which is strong on Os, and can change which is lowest.", "r²SCAN+rVV10 can choose the wrong magnetic order, or give one to a crystal that really has none."], "caution": "The crystal's structure or ground state is in some doubt; see the notes after the results.", "structure": {"cell": {"a": 11.804, "b": 7.346, "c": 7.475, "beta": 128.55}, "sites": [["K", "4i", 0.2491, 0, 0.7235], ["Os", "2a", 0, 0, 0], ["Br", "8j", 0.0275, 0.2403, 0.791], ["Cl", "4i", 0.2468, 0, 0.2882]], "relaxed_in": "r²SCAN+rVV10", "starting_structure": "a calculated one from the Alexandria database"}, "values": {"band_gap_eV": 1.52, "gap_type": "indirect", "least_direct_gap_eV": 1.58, "band_gap_with_spin_orbit_eV": null}, "ground_state": {"method": "r²SCAN+rVV10", "program": "dft", "energy_above_hull_meV_per_atom": 0, "band_gap_eV": 0.41, "band_gap_with_spin_orbit_eV": 0.46, "magnetic_order": "antiferromagnetic"}, "notes_on_the_results": {"notes": ["HSE06 with spin–orbit coupling isn't set up here for magnets. The change that the coupling makes in r²SCAN+rVV10 would leave a gap of 1.57 eV, but what it does to this partly filled shell there needn't hold in HSE06.", "The remaining notes are on the crystal's structure and ground state.", "By the formula's charges, its Os has four 5d electrons, and in an octahedron spin–orbit coupling usually leaves such an ion with no moment (J = 0). So the real crystal may well have no moments on Os, and no order of them. In our tests K₂OsBr₆ and Ba₂YIrO₆ kept their moments even with the coupling, though both are really non-magnetic (Warzanowski et al., doi:10.1103/PhysRevB.108.125120, 2023; and Hammerath et al., arXiv:1707.06027, 2017)."]}, "run_times": {"this_property": ["HSE06 single point with band energies (18 atoms, 18 k-points, bands at 7 k-points, spin-polarised): 41 s on 16 vCPUs (AMD EPYC)."]}}